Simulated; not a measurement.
{"formula": "C", "crystal": "diamond", "space_group": "Fd-3m", "property": "how much a point defect lowers the lattice thermal conductivity", "of": {"defect": "H between the atoms", "charge": -1, "unpaired_electrons": 0, "masses_amu": {"H": 1.0}, "1e20_per_cm3_as_percent_of_the_atoms": 0.056}, "series": ["Defects between the atoms in diamond, at a charge of −1, as scatterers of heat", "H between the atoms in diamond, at each charge, as a scatterer of heat", "H between the atoms in different crystals, at a charge of −1, as a scatterer of heat"], "method": {"programs": "VASP 6.6.1 for the forces, phono3py 4.13 for three-phonon scattering and the Boltzmann equation, FourPhonon 1.3 for four-phonon scattering, and our own scripts for the sum over the three lowest branches, isotope scattering (by Tamura's formula), relaxations, force constants and T-matrix", "steps": ["The defect's spin and starting structure were taken from a separate search of ours in VASP, among several structures.", "It was relaxed in r²SCAN in supercells of 64 and 216 sites, and from r²SCAN's structure in HSE06 and in PBEsol in 64, each at that method's own lattice constants, in a uniform background charge. Since one k-point can distort a defect in the small supercell, r²SCAN relaxed it there with 4 symmetric ones, and the force that one alone then leaves was taken out of the other two methods' relaxations. Its distances and stretching constants are given for the large supercell in r²SCAN, and for the small one in the other two.", "In each of those, force constants were calculated for the guest and its first neighbours, and for any far-moved or spin-bearing atoms and their neighbours, by moves of ±0.02 Å, with symmetry used for equivalent atoms. In r²SCAN's small supercell that was done for the nearest 21 atoms, out to about the second neighbours, and every method takes the outer ones' part from there. HSE06 and PBEsol take the change from the small supercell to the large one from r²SCAN. Further out, to about 7 Å, the change in the force constants comes from the defect's strain and the pure crystal's third-order constants.", "Each phonon's rate of scattering is the T-matrix's, which holds to all orders for one defect in an endless crystal (after Mingo and others, 2010). It's averaged over the defect's orientations, multiplied by the concentration, and added to the phonon's other rates. A rate that is given for a frequency is a weighted mean over the phonons within about 12% of it, each scaled to it as the fourth power (or within about 20% and as the square, for the pure crystal's). So near a sharp resonance it can be far from the rate at that very frequency. Mass and bonds interfere, so their separate parts don't add up to the whole. A resonance here is a frequency at which one scattering channel's phase shift rises through an odd multiple of π/2, where that channel scatters as strongly as it can. It may be sharp or very broad, and is counted only if the shift goes on by at least 0.1π before it falls back. The shifts are found with the crystal's spectrum smoothed over about 0.2% of its highest frequency, so a resonance that needs a sharper feature of that spectrum, such as a flat band's edge, isn't counted. In 200 tests on coarser grids of frequencies and wavevectors, 96% gave the same result within 3%. In the others the lowest resonance moved by up to 60%, or was found on only one grid.", "The pure crystal was relaxed in each method, at 0 K and with no thermal expansion. HSE06's was relaxed in r²SCAN with the hybrid's change in the forces and stress added, as found in a supercell of 64 atoms.", "Its harmonic force constants come from moving each atom by ±0.02 Å, in r²SCAN in a supercell of 216 atoms. HSE06's and PBEsol's are those, plus the method's own difference from r²SCAN in 64 atoms. Each supercell has one k-point, away from Γ, and a cutoff of 420 eV.", "Its third- and fourth-order constants were fitted to the forces in small, randomly shaken supercells, in r²SCAN and in PBEsol. HSE06 has no fit of its own. It takes r²SCAN's, with the third order multiplied by 1.06, the ratio of the two methods' cubic forces in one shaken supercell.", "The conductivity is the lattice's alone, with three-phonon, four-phonon and natural isotope scattering, and is a mean over directions unless one is named. Relaxation times were summed over a mesh of 29,791 wavevectors, except in the three lowest branches, which our own script summed over 6,000 distinct ones that crowd towards Γ. There the three- and four-phonon rates are interpolated, with the three-phonon ones near Γ calculated on meshes two and four times as fine. For longer waves than were calculated, both are taken to fall as the square of the frequency. What the full solution of the Boltzmann equation adds to the relaxation times' result was taken from a mesh of 9,261 wavevectors, and the tunnelling between branches was added."], "known_error": "This method missed our pass mark against measurements at 300 K. For 11 impurities that give few free carriers, r²SCAN's added thermal resistivity is typically off by a factor of 1.6, either way, where the mark was 1.5. The worst three are off by 2.5 to 3, and the conductivity itself typically by 22%. Of 21 pairs of their samples that differ clearly, 15 are in the right order. A twelfth impurity gave no result. No interstitial is in that check. It's much worse for dopants that give free carriers. For five in Si, 3C-SiC and GaN, the measured added resistivity is typically four times r²SCAN's, and can be far more, probably because the carriers' own scattering is left out. So these values aren't those of a crystal with that many free carriers. The change in the force constants is cut off beyond the nearest atoms, in every method alike. Against r²SCAN's own forces for a frozen sound wave, on ten dopants, that put the bonds' part of the scattering off by about 10% in the middle of the acoustic band, and by a typical factor of 1.5 (2.7 at worst) at the lowest frequencies tested, either way. Against published calculations of 12 defects, r²SCAN's added resistivity is within 40% for nine. For three shallow dopants it's about two to four times smaller than theirs, which we haven't explained."}, "results": {"r²SCAN": {"mean_conductivity_at_300_K_without_free_carriers_W_per_m_K": {"pure": 2250, "1e17 per cm³": 2250, "1e18 per cm³": 2200, "1e19 per cm³": 1870, "1e20 per cm³": 1000, "1e21 per cm³": 390}, "defects_per_cm3_that_lower_it_by": {"a tenth": 5e+18, "half": 7.3e+19}, "with_1e20_defects_per_cm3": {"fall_at_300_K_percent": 55, "added_thermal_resistivity_at_300_K_m_K_per_kW": 0.55, "conductivity_at_300_K_with_part_of_the_scattering_W_per_m_K": {"the change of the bonds alone, as if the guest had no mass": 1010}, "other_conductivities_W_per_m_K": {"at 200 K": {"pure": 4770, "with_defects": 1970}, "at 400 K": {"pure": 1540, "with_defects": 773}, "at 600 K": {"pure": 964, "with_defects": 588}, "with boundaries that limit free paths to 20 nm, at 300 K": {"pure": 77.9, "with_defects": 68.7}, "with boundaries that limit free paths to 100 nm, at 300 K": {"pure": 314, "with_defects": 217}, "with boundaries that limit free paths to 1000 nm, at 300 K": {"pure": 1220, "with_defects": 551}}, "below_which_half_of_the_heat_is_carried_by_relaxation_times_at_300_K": {"frequency_THz": {"pure": 14}, "free_path_nm": {"pure": 500}}, "mean_scattering_rates_of_phonons_at_300_K_per_ns": {"4 THz": {"by_the_defects": 0.15, "by_their_bonds_alone": 0.15, "in_the_pure_crystal": 4.3}, "6 THz": {"by_the_defects": 0.81, "by_their_bonds_alone": 0.81, "in_the_pure_crystal": 8.7}, "8 THz": {"by_the_defects": 3.0, "by_their_bonds_alone": 3.0, "in_the_pure_crystal": 13}, "12 THz": {"by_the_defects": 24, "by_their_bonds_alone": 23, "in_the_pure_crystal": 19}, "16 THz": {"by_the_defects": 84, "by_their_bonds_alone": 80, "in_the_pure_crystal": 21}, "24 THz": {"by_the_defects": 57, "by_their_bonds_alone": 55, "in_the_pure_crystal": 40}}}, "lowest_resonance": "none up to 28 THz, below which over 90% of the pure crystal's heat is carried", "the_guest's_neighbours": [{"to": "2 C", "stretching_constant_eV_per_Å2": 4.5}, {"to": "6 C", "distance_Å": 2.0, "stretching_constant_eV_per_Å2": 4.5}], "principal_stiffnesses_against_moving_that_atom_alone_eV_per_Å2": {"H": [7.6, 7.6, 20.7]}}, "HSE06": {"mean_conductivity_at_300_K_without_free_carriers_W_per_m_K": {"pure": 2510, "1e17 per cm³": 2510, "1e18 per cm³": 2450, "1e19 per cm³": 2070, "1e20 per cm³": 1110, "1e21 per cm³": 431}, "defects_per_cm3_that_lower_it_by": {"a tenth": 4.7e+18, "half": 7.1e+19}, "with_1e20_defects_per_cm3": {"fall_at_300_K_percent": 56, "added_thermal_resistivity_at_300_K_m_K_per_kW": 0.5, "conductivity_at_300_K_with_part_of_the_scattering_W_per_m_K": {"the change of the bonds alone, as if the guest had no mass": 1110}, "other_conductivities_W_per_m_K": {"at 200 K": {"pure": 5440, "with_defects": 2180}, "at 400 K": {"pure": 1700, "with_defects": 845}, "at 600 K": {"pure": 1060, "with_defects": 642}, "with boundaries that limit free paths to 20 nm, at 300 K": {"pure": 79.3, "with_defects": 69.9}, "with boundaries that limit free paths to 100 nm, at 300 K": {"pure": 323, "with_defects": 221}, "with boundaries that limit free paths to 1000 nm, at 300 K": {"pure": 1300, "with_defects": 572}}, "below_which_half_of_the_heat_is_carried_by_relaxation_times_at_300_K": {"frequency_THz": {"pure": 14}, "free_path_nm": {"pure": 580}}, "mean_scattering_rates_of_phonons_at_300_K_per_ns": {"4 THz": {"by_the_defects": 0.15, "by_their_bonds_alone": 0.15, "in_the_pure_crystal": 3.3}, "6 THz": {"by_the_defects": 0.83, "by_their_bonds_alone": 0.82, "in_the_pure_crystal": 6.9}, "8 THz": {"by_the_defects": 3.0, "by_their_bonds_alone": 3.0, "in_the_pure_crystal": 11}, "12 THz": {"by_the_defects": 24, "by_their_bonds_alone": 24, "in_the_pure_crystal": 17}, "16 THz": {"by_the_defects": 94, "by_their_bonds_alone": 90, "in_the_pure_crystal": 19}, "24 THz": {"by_the_defects": 59, "by_their_bonds_alone": 57, "in_the_pure_crystal": 38}}}, "lowest_resonance": "none up to 28 THz, below which over 90% of the pure crystal's heat is carried", "the_guest's_neighbours": [{"to": "2 C"}, {"to": "6 C", "distance_Å": 1.99}], "principal_stiffnesses_against_moving_that_atom_alone_eV_per_Å2": {"H": [7.5, 7.5, 19.7]}}, "PBEsol": {"mean_conductivity_at_300_K_without_free_carriers_W_per_m_K": {"pure": 2220, "1e17 per cm³": 2220, "1e18 per cm³": 2170, "1e19 per cm³": 1860, "1e20 per cm³": 1020, "1e21 per cm³": 394}, "defects_per_cm3_that_lower_it_by": {"a tenth": 5.4e+18, "half": 7.9e+19}, "with_1e20_defects_per_cm3": {"fall_at_300_K_percent": 54, "added_thermal_resistivity_at_300_K_m_K_per_kW": 0.53, "conductivity_at_300_K_with_part_of_the_scattering_W_per_m_K": {"the change of the bonds alone, as if the guest had no mass": 1030}, "other_conductivities_W_per_m_K": {"at 200 K": {"pure": 4770, "with_defects": 1990}, "at 400 K": {"pure": 1510, "with_defects": 782}, "at 600 K": {"pure": 934, "with_defects": 587}, "with boundaries that limit free paths to 20 nm, at 300 K": {"pure": 79.5, "with_defects": 70.3}, "with boundaries that limit free paths to 100 nm, at 300 K": {"pure": 319, "with_defects": 221}, "with boundaries that limit free paths to 1000 nm, at 300 K": {"pure": 1210, "with_defects": 560}}, "below_which_half_of_the_heat_is_carried_by_relaxation_times_at_300_K": {"frequency_THz": {"pure": 14}, "free_path_nm": {"pure": 490}}, "mean_scattering_rates_of_phonons_at_300_K_per_ns": {"4 THz": {"by_the_defects": 0.16, "by_their_bonds_alone": 0.16, "in_the_pure_crystal": 4.1}, "6 THz": {"by_the_defects": 0.86, "by_their_bonds_alone": 0.86, "in_the_pure_crystal": 8.2}, "8 THz": {"by_the_defects": 3.2, "by_their_bonds_alone": 3.1, "in_the_pure_crystal": 13}, "12 THz": {"by_the_defects": 25, "by_their_bonds_alone": 25, "in_the_pure_crystal": 19}, "16 THz": {"by_the_defects": 90, "by_their_bonds_alone": 85, "in_the_pure_crystal": 22}, "24 THz": {"by_the_defects": 51, "by_their_bonds_alone": 50, "in_the_pure_crystal": 42}}}, "lowest_resonance": "none up to 28 THz, below which over 90% of the pure crystal's heat is carried", "the_guest's_neighbours": [{"to": "2 C"}, {"to": "6 C", "distance_Å": 1.99, "stretching_constant_eV_per_Å2": 4.3}], "principal_stiffnesses_against_moving_that_atom_alone_eV_per_Å2": {"H": [6.5, 6.5, 22.2]}}}, "structure": {"host": {"cell_in_Å": {"r²SCAN": {"a": 3.561}, "HSE06": {"a": 3.543}, "PBEsol": {"a": 3.555}}, "sites_in_r²SCAN": [["C", "8a", 0.125, 0.125, 0.125]], "origin_choice": 2, "starting_structure": "a measured one from the Crystallography Open Database"}, "the_guest's_place_in_r²SCAN_as_fractions_of_the_cell": [0.0, 0.25, 0.25], "nearby_atoms_in_r²SCAN_in_Å_from_the_guest_with_x_along_a_and_y_in_the_plane_of_a_and_b": [["H", 0.0, 0.0, 0.0], ["C", 0.67, -0.67, -0.67], ["C", -0.67, 0.67, 0.67], ["C", 0.39, 1.39, 1.39], ["C", -1.39, -0.39, 1.39], ["C", 1.39, -1.39, 0.39], ["C", -1.39, 1.39, -0.39], ["C", 1.39, 0.39, -1.39], ["C", -0.39, -1.39, -1.39], ["C", -1.31, -2.22, -0.45], ["C", 1.31, 0.45, 2.22], ["C", -0.45, -1.31, 2.22], ["C", 2.22, 1.31, -0.45], ["C", 0.45, 1.31, -2.22], ["C", -1.31, -0.45, -2.22], ["C", 1.31, 2.22, 0.45], ["C", -2.22, -1.31, 0.45], ["C", 0.45, -2.22, 1.31], ["C", -0.45, 2.22, -1.31], ["C", -2.22, 0.45, -1.31], ["C", 2.22, -0.45, 1.31]]}, "notes": {"on all the methods": ["These values are for this defect alone, spread at random, with no clusters or precipitates. The higher concentrations may be far more than the crystal can dissolve.", "A charged defect comes with free carriers or with other defects that balance its charge, and their own scattering is left out, as is any heat that carriers conduct. For a shallow dopant, the free carriers can scatter more than the dopant does.", "Spin–orbit coupling is left out.", "In r²SCAN, the added resistivity at 1e20 per cm³ changes by 0.63% without the finest mesh of wavevectors, by relaxation times, and by 1.8% if the second neighbours' own force constants come from the strain alone.", "In the small supercell, one k-point leaves a force of up to 0.16 eV/Å in r²SCAN on the structure that was relaxed with several. So the defect feels its periodic images strongly there, and the other methods' differences from r²SCAN are less sure.", "The pure crystal's own force constants and scattering rates were calculated once beforehand, in 65 core-hours, which the runs below leave out.", "VASP prints its BRMIX warning once in a charged cell's first, rough run, since that starts from neutral atoms' density. That one is harmless."]}, "run_times": ["r²SCAN relaxation in VASP (65 atoms): 120 s on 32 vCPUs (Intel Xeon).", "r²SCAN relaxation in VASP, 2 runs (65 to 217 atoms): 37 to 697 s each on 16 vCPUs (AMD EPYC).", "r²SCAN force constants in VASP, 3 runs (65 to 217 atoms): 344 to 1,247 s each on 16 vCPUs (AMD EPYC, Intel Xeon).", "the change in the force constants, and the supercell's stability, 4 runs: 2 s each on 4 vCPUs (AMD EPYC).", "the T-matrix, and the Boltzmann equation in phono3py, 3 runs: 272 to 404 s each on 16 vCPUs (AMD EPYC, Intel Xeon).", "the scattering's phase shifts, for any resonances, 3 runs: 60 to 86 s each on 16 vCPUs (AMD EPYC, Intel Xeon).", "HSE06 relaxation in VASP (65 atoms): 90 s on 16 vCPUs (Intel Xeon).", "HSE06 force constants in VASP (65 atoms): 680 s on 16 vCPUs (AMD EPYC).", "PBEsol relaxation in VASP (65 atoms): 32 s on 16 vCPUs (Intel Xeon).", "PBEsol force constants in VASP (65 atoms): 130 s on 16 vCPUs (AMD EPYC)."]}